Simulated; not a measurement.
{"film": "PtSi", "face": "PtSi(011)", "precursor": "Pt(CH3)2(cod)", "co_reactants": ["Si3H8"], "abbreviations": {"cod": "1,5-cyclooctadiene, C8H12"}, "about": "A calculated cycle of thermal atomic layer deposition (ALD), in growth on one face of the film itself, so it says nothing of nucleation on another material. Its values are calculated, and use a measurement only where they say so. The precursor and the process may never have been tried, and volatility wasn't calculated. * marks an adsorbed species, (g) a gas and (s) a solid. Formulas show which atoms are joined, and no multiple bonds.", "caveat": "In rev-vdW-DF2's tests of this slab with Cl, CO and an adatom, a finer k-mesh than the energies' moved an energy of adsorption by up to 0.02 eV (1.4%), and more held layers by 0.11 eV (9.7%), where the percentages are of those energies' mean size.", "series": ["Thermal ALD on PtSi(011) with Si3H8, in which the metal's precursor changes", "Thermal ALD on PtSi(011) from Pt(CH3)2(cod), in which the co-reactant changes", "Thermal ALD from Pt(CH3)2(cod) and Si3H8, in which the film or its face changes"], "conditions": "Pt(CH3)2(cod) at 10 Pa for 2 s, then Si3H8 at 100 Pa for 10 s, each followed by 5 s in vacuum.", "method": {"slab": "The slab was cut from the crystal at rev-vdW-DF2's lattice (a = 5.657, b = 3.626, c = 5.967 Å), and is 8.2 Å thick, with its lowest 50% of atoms held and Si outermost. In rev-vdW-DF2 it had the lowest surface energy of 37 endings of 9 low-index faces that aren't polar, each in its smallest cell, at chemical potentials midway between those of the film's equilibria with its two neighbouring solids.", "dft": "Plane-wave PAW DFT in our DFT code. Each adsorbed fragment and each step was calculated alone on a slab about 11 to 14 Å wide. Learned potentials proposed poses and paths, and rev-vdW-DF2 gave the structures and the adsorbates' harmonic vibrations. r²SCAN+rVV10, optB88-vdW and RPBE are single points on those. optB88-vdW is close kin to rev-vdW-DF2, so their agreement shows little. RPBE has no dispersion, and can leave a molecule unbound on those structures, which acts as a false barrier to its landing, so its kinetics means little for bulky precursors.", "network": "The steps were listed by rule: the loss of each ligand, the scissions of small fragments, chosen transfers of H and of ligands, and the ways to volatile products. A step outside that list may be faster. A metal complex or silane that any of our cycles doses is taken only in the pose in which it lands, even where a step makes it on the face. Some have a form that is lower by 0.2 to about 2 eV, so such a step can be far too slow. A larger ligand breaks down only by the one or two routes that a rough search with the learned potential PET-MAD found easiest, and takes H in one order. That choice matters: for one Ru precursor, adding other cycles' carbon fragments cut the growth 7 to 600 times, and the precursor's own deposition thousands of times.", "rates": "Harmonic transition-state theory, on the adsorbates' own modes less a saddle's lowest, with those under 50 cm⁻¹ raised to that, and ideal gases with their full entropy. There's no tunnelling, and equivalent paths count once. Diffusion and a molecule's landing in its adsorbed state are assumed to have no barrier. An atom joins or leaves a solid, with no barrier, as a bare adatom. On a flat face a lone one usually lies well above the solid, so the last ligand may leave more easily at a real step or island. A metal atom can also do so with one of the face's O, as at a kink, and in a further run with one halogen. Either can give etching, which may or may not be real. Where DFT's layers of a compound film's own elements, or of Al or Zn, gather into islands, atoms also pass straight between those and the solids, which can speed etching as well as growth, though a step's values are a lone adatom's. Other atoms first have to leave theirs.", "simulation": "Our own mean-field rate equations, with 15 sites a nm² and nothing fitted to measurements, ran from the clean face for up to 100 cycles. Residues can go on building up for thousands, so even a growth that isn't marked as still changing may later fall, or stop. By-products never return, one with a metal, Si or B but no C or H leaves no faster than its vapour pressure in that functional allows (where it isn't also a reactant, and the calculated solids and 100 Pa of O2 can make it up; RPBE's is often many powers of ten above the others', and can give false etching), and the face keeps its structure. In a cycle, residues stay on top and block the face, and a solid that their chemical potentials favour is only noted. The precursor was also run by itself, on the steps that all its cycles on this face share, and once more with its metal's carbides, nitrides, oxides and phosphides free to grow and one atomic layer of the film within reach. Any carbon of its own can also become graphite, with no barrier, in a third such run, and in no other. In those three its own O, and its N except on a nitride, are crowded as its other fragments are. No other solid has a surface of its own, so the model can miss the growth of an oxide that ends a real window. The cycles ended sooner only where they repeated exactly, or were very slow to integrate. Any others are marked as still changing if their deposit varied by over 5% plus 0.005 atoms a nm² in the last 30, unless they swing. A swing's mean can depend on the time steps. The metal and each calculated compound of the film's two elements can grow, with no barrier to nucleation or to mixing, though a bare metal atom reaches a compound only through its pure solid, and one atomic layer of the earlier film can react in each cycle, or in the whole of a reactant's run by itself. Many windows rest on that depth. Pt2Si3 is left out, as it's unstable to PtSi and Si at 300 °C in all four functionals. Si or B that nothing takes up stays adsorbed, so its dose limits itself by assumption. Bare foreign adatoms that are under 1e-20 a site name no solid, unless the face also holds islands of them, or bare carbon chains.", "crowding": "A fragment's binding weakens as in DFT's layers of it, or of one with the same two or more atoms other than H, and steeply beyond the densest, which a small cell can make too sharp for a large ligand. Any other, and NH3, is raised by the layer's spreading pressure times its van der Waals footprint, and if it's volatile by at most its binding. Any attraction in DFT's layers is left out, unless single atoms gather into islands. A gas with a calculated vapour pressure counts as volatile above 1e-4 Pa, a sharp switch that can itself start or stop the growth. Only this cycle's own layers lend their curves, so another cycle on this face may crowd the same fragment differently. A molecule that may lie on top of the layer takes almost no room, so one that evaporates slowly can pile up past a layer. A metal complex's saddle is raised as its reactants are, and any other by the mean of its two sides. There are no hydrogen bonds between unlike species, so NH3 and H2O are hindered too much. In 5678 of our rev-vdW-DF2 calculations of a fragment or a saddle in a layer of another, made after this rule was chosen, the mean rise was 0.52 eV, and 0.80 eV by this rule, whose mean error was 0.50 eV (77% of the rises' mean size). 40% of those layers were of O, CO, Cl or F, and 75% on pure metals. A full layer can jam, since a step's products need their whole size in it, which can give a false lack of growth. Growth can be very sensitive to those sizes: making one residue 7% smaller cut one cycle's a hundredfold, and giving fragments that differ only in H their own sizes, in place of one, moved some onsets by over 200 K, in several functionals alike. The model also assumes that H crowds only H, that bare metal atoms crowd only each other, that a co-reactant's own O, N, halogen, Si, B, Al or Zn species crowd only each other (but for O beside a halide or oxide precursor), and that all the rest crowd each other. In DFT's layers those groups do crowd each other. The assumption stands in for a real layer's defects and for reactions on top of it, so the groups' amounts can add up to more than a real face holds. One further run has a single group. Where a layer was calculated in two cells, and its lone fragment binds more strongly in the wider one than in the narrower, that gain is left out, as is any smaller repulsion."}, "checks_against_measurements": ["This model missed our pass mark against published processes (70% of each outcome right, and temperatures within 50 K, better than guessing their median and 75% in order). So did an earlier version, whose cases guided its changes. It ran at its own doses, on flat faces, and is fitted to no case, but wasn't built blind to any. Growth counted, self-limited or not, at any temperature that the paper tried, unless one foreign solid stayed favoured. The figures are rev-vdW-DF2's. Its new cases are too few for a pass. Of 6 processes that grew the metal, it grew it in 3, but all of those are just old cases with one more dose. In 6 that grew an oxide or a nitride, it grew no metal, but nothing else either. For 7 precursors, its temperatures of decomposition were a mean 219 K from the published ones (42% of the absolute temperature; +162 K with its sign), or 120 K (23%; +40 K) if their carbon can become graphite, against 85 K for guessing their median. Many of the published ones are only upper bounds, and one is disputed. On the old cases, which are no test of the changes, it grew the metal in 19 of the 24 that did (RPBE in 4, and rev-vdW-DF2 in 2 if every adsorbate crowds every other), and wrongly in 3 of the 11 that didn't. It was off by 78 K (16%; +58 K) in 18 lowest reported temperatures of growth, against 47 K for guessing, and by 267 K (50%; +255 K) in 8 of decomposition, or 126 K (24%; +37 K) with graphite, against 86 K. Temperatures outside 50 to 650 °C count as those ends, and without graphite 9 of the 15 precursors didn't decompose below 650 °C. Most of the processes that grew the metal burn the ligands of Ru, Rh or Ir, and none confirms the model's growth from a chloride, or of a silicide or an aluminide.", "Against the tabulated enthalpies of 26 whole reactions of 12 precursors (halides, carbonyls and RuO₄), for each molecule of precursor, the mean absolute error was 1.57 eV (47% of the mean size) in rev-vdW-DF2, 1.59 (47%) in r²SCAN+rVV10, 1.94 (57%) in optB88-vdW and 1.76 (52%) in RPBE. Every one was too far uphill in every method, so the methods' spread doesn't show this error. VASP repeated three of them in all but RPBE, and was a further 0.05 to 0.36 eV uphill (2% to 13% of the error). In rev-vdW-DF2, 93 differences between them of over 0.3 eV (5.1 on average) were 15% off, and 95% had the right sign. So rev-vdW-DF2 missed our pass mark (0.5 eV and 15%). For 3 that burn two precursors' ligands, the mean absolute error was 5.53 eV (8.9% of the mean size) in rev-vdW-DF2, 4.46 (7.1%) in r²SCAN+rVV10, 5.67 (9.1%) in optB88-vdW and 4.88 (7.8%) in RPBE. So rev-vdW-DF2 missed our pass mark (the same).", "Against 15 barriers of small molecules on Ru, Rh, Ir and NiAl, derived from measurements (three are those of functionals that match molecular beams, one of them RPBE), the mean absolute error was 0.41 eV (46% of the mean size) in rev-vdW-DF2, 0.50 (55%) in r²SCAN+rVV10, 0.35 (39%) in optB88-vdW and 0.16 (18%) in RPBE. On average rev-vdW-DF2 put the 7 from the gas 0.56 eV (77%) too low, the 5 splittings on the surface 0.29 eV (31%) too low and the 3 recombinations 0.28 eV (22%) too high. In rev-vdW-DF2, 29 differences between them of over 0.2 eV (0.87 on average) were 58% off, and 86% had the right sign. So rev-vdW-DF2 missed our pass mark (0.2 eV and 25%, with differences under 50% off and 85% right in sign). RPBE met it. Trends between faces are barely tested. No measured case had a halogen, a precursor or a large ligand, or was on Mo or a silicide.", "Against 9 binding energies of H, O and small molecules on Ru, Rh and Ir, derived from measurements, the mean absolute error was 0.33 eV (29% of the mean size) in rev-vdW-DF2, 0.49 (43%) in r²SCAN+rVV10, 0.33 (29%) in optB88-vdW and 0.29 (25%) in RPBE. In rev-vdW-DF2, all of them were too strong. RPBE's error is mostly that of NH₃ and two alkanes, which it binds too weakly or not at all. In rev-vdW-DF2, 7 differences between them of over 0.2 eV (0.61 on average) were 25% off, and 100% had the right sign. So rev-vdW-DF2 missed our pass mark (0.2 eV and 25%, with differences under 50% off and 85% right in sign). Trends between faces are barely tested. No measured case had a halogen, a precursor or a large ligand, or was on Mo or a compound."], "this_network": {"fragments": 65, "steps": {"with a saddle": 87, "with no saddle on their lowest proposed path": 1, "with an estimated top": 1}, "layers": 11}, "how_steps_are_given": "Each functional's list is the reaction energy and the barrier (electronic, in eV), and log10 of the rate constant per second at 200, 300 and 400 °C. All are for the bare face, and count from reactants that lie apart, so crowding changes them. A rate is the constant times each reactant's coverage, and a landing's is for one site at its dose's pressure. The bonds and the prefactor are rev-vdW-DF2's, and the prefactor goes with the electronic barrier at 300 °C. The lists of fastest steps rank only scissions, chosen transfers and desorption, and not additions or most other reverse steps, which may be faster.", "cycle": {"simulation": "rev-vdW-DF2's at 625 °C", "outcome": "self-limited growth, with solid C favoured", "its last cycle's balance for each Pt atom, to two figures, without traces but with side reactions, which an endless supply of gas can make huge": "Pt(CH3)2(cod)(g) + 0.33 Si3H8(g) → 0.99 PtSi(s) + 0.49 C2H4(g) + 4 C2H2(g) + 3.8 H2(g) + 0.99 CH3(g)", "route": "One closed route along that cycle's net flows, for one unit of PtSi. Others run beside it, so its net reaction needn't be the balance.", "net": {"reaction": "Pt(CH3)2(cod)(g) + 1/3 Si3H8(g) → PtSi(s) + 5 C2H2(g) + 16/3 H2(g)", "electronic energy, and free energy at 200, 300 and 400 °C with each gas at 1 bar, in eV": {"rev-vdW-DF2": [11.04, 3.53, 2.24, 0.93], "r²SCAN+rVV10": [11.9, 4.39, 3.1, 1.79], "optB88-vdW": [10.86, 3.34, 2.05, 0.74], "RPBE": [10.07, 2.56, 1.27, -0.04]}, "agreement": "The functionals agree on the sign at 300 °C, where they differ by up to 1.83 eV, or 85% of its mean size.", "by_other_methods": {"about": "Enthalpy at 298 K, partly from measurement. The gases and the solid's free atoms are in each method, in Gaussians, with rev-vdW-DF2's vibrations. The atoms condense by their elements' measured enthalpies of sublimation (CRC Handbook, 2000), and a compound forms from its elements in rev-vdW-DF2. It has no spin–orbit coupling, whose lowering of a heavy atom would put deposition further downhill. No rate or simulation uses it. Against the tabulated enthalpies of 12 reductions of gaseous halides and oxides by H₂, the mean absolute error was 0.46 eV (20% of the mean size) in ωB97M-V, 0.55 (23%) in ωB97M(2) and 0.35 (15%) in CCSD(T). So ωB97M-V missed our pass mark (0.5 eV and 15%). On the 26 reactions by which the slabs' methods were checked, the mean absolute error was 0.72 eV (21% of the mean size) in ωB97M-V, 0.85 (25%) in ωB97M(2) and 0.32 (9.4%) in CCSD(T). On the 3 that burn ligands, the mean absolute error was 1.68 eV (2.7% of the mean size) in ωB97M-V, 1.68 (2.7%) in ωB97M(2) and 0.32 (2.1%) in CCSD(T) (on the 1 that gave a value). No scored case had Rh or Ir.", "enthalpy_at_25_°C_eV": {"CCSD(T)": 8.91, "ωB97M-V": 9.11, "ωB97M(2)": 9.44}}}, "doses": [{"dose": "Pt(CH3)2(cod)", "sum": "Pt(CH3)2(cod)(g) + Si* → PtSi(s) + CH2CCHCHCHCHCC* + C2H2(g) + 5 H2(g)", "steps": [{"step": "Pt(CH3)2(cod)(g) → Pt(CH3)2(cod)*", "rev-vdW-DF2": [-2.03, 0.0, 3.6, 3.6, 3.6], "r²SCAN+rVV10": [-2.5, 0.0, 3.6, 3.6, 3.6], "optB88-vdW": [-2.13, 0.0, 3.6, 3.6, 3.6], "RPBE": [-0.22, 0.0, -0.1, -0.3, -0.5]}, {"step": "Pt(CH3)2(cod)* → Pt(CH3)(cod)* + CH3*, with no saddle by assumption", "note": "Many starts of Pt(CH3)2(cod)* fell apart as they relaxed on the learned potential PET-MAD, so the simulation lets it split and rejoin with no saddle, beside any path that has one. DFT didn't test that.", "reaction_energy_eV": {"rev-vdW-DF2": -1.43, "r²SCAN+rVV10": -1.63, "optB88-vdW": -1.37, "RPBE": -1.61}}, {"step": "Pt(CH3)(cod)* → Pt(cod)* + CH3*", "rev-vdW-DF2": [-1.39, 0.36, 8.8, 9.4, 9.8], "r²SCAN+rVV10": [-1.54, 0.34, 8.9, 9.5, 9.9], "optB88-vdW": [-1.31, 0.41, 8.2, 9.0, 9.5], "RPBE": [-1.76, 0.41, 8.2, 8.9, 9.4], "bonds_at_the_saddle": "Pt–C 2.40 Å", "log10_prefactor": 12.5}, {"step": "Pt(cod)* → Pt(cyclo[CH2CH2CHCHCH2CHCHCH])* + H*", "rev-vdW-DF2": [-0.63, 1.13, 2.1, 3.9, 5.1], "r²SCAN+rVV10": [-0.8, 1.22, 1.1, 3.0, 4.4], "optB88-vdW": [-0.61, 1.12, 2.2, 3.9, 5.2], "RPBE": [-0.06, 1.61, -3.0, -0.3, 1.6], "bonds_at_the_saddle": "C–H 1.59 Å", "log10_prefactor": 13.8}, {"step": "Pt(cyclo[CH2CH2CHCHCH2CHCHCH])* → Pt* + cyclo[CH2CH2CHCHCH2CHCHCH]*", "note": "Its lowest proposed path only rose, with no saddle, so the barrier is a lower bound for that path.", "rev-vdW-DF2": [0.73, 1.35, 0.6, 2.9, 4.6], "r²SCAN+rVV10": [0.76, 1.38, 0.2, 2.6, 4.3], "optB88-vdW": [0.65, 1.27, 1.4, 3.6, 5.1], "RPBE": [0.81, 1.11, 3.1, 5.0, 6.3], "log10_prefactor": 14.7}, {"step": "cyclo[CH2CH2CHCHCH2CHCHCH]* → cyclo[CH2CHCHCHCH2CHCHCH]* + H*", "rev-vdW-DF2": [-0.27, 0.88, 6.3, 7.7, 8.7], "r²SCAN+rVV10": [-0.4, 0.92, 5.9, 7.4, 8.4], "optB88-vdW": [-0.31, 0.89, 6.2, 7.6, 8.6], "RPBE": [-0.41, 0.8, 7.2, 8.5, 9.4], "bonds_at_the_saddle": "C–H 1.44 Å", "log10_prefactor": 15.5}, {"step": "cyclo[CH2CHCHCHCH2CHCHCH]* → cyclo[CH2CHCHCHCHCHCHCH]* + H*", "rev-vdW-DF2": [0.1, 0.84, 5.3, 6.6, 7.5], "r²SCAN+rVV10": [0.05, 0.85, 5.2, 6.5, 7.4], "optB88-vdW": [0.13, 0.85, 5.2, 6.5, 7.4], "RPBE": [0.16, 0.74, 6.3, 7.4, 8.2], "bonds_at_the_saddle": "C–H 1.49 Å", "log10_prefactor": 14.0}, {"step": "cyclo[CH2CHCHCHCHCHCHCH]* → cyclo[CCH2CHCHCHCHCHCH]* + H*", "rev-vdW-DF2": [-0.25, 1.1, 3.6, 5.4, 6.7], "r²SCAN+rVV10": [-0.38, 1.17, 2.9, 4.8, 6.2], "optB88-vdW": [-0.32, 1.11, 3.5, 5.3, 6.6], "RPBE": [-0.68, 0.7, 7.9, 8.9, 9.7], "bonds_at_the_saddle": "C–H 1.50 Å", "log10_prefactor": 15.1}, {"step": "cyclo[CCH2CHCHCHCHCHCH]* → cyclo[CCH2CCHCHCHCHCH]* + H*", "rev-vdW-DF2": [0.36, 1.55, -1.9, 0.7, 2.6], "r²SCAN+rVV10": [0.29, 1.66, -3.1, -0.3, 1.7], "optB88-vdW": [0.35, 1.61, -2.6, 0.2, 2.1], "RPBE": [0.27, 1.51, -1.5, 1.0, 2.8], "bonds_at_the_saddle": "C–H 1.76 Å", "log10_prefactor": 14.3}, {"step": "cyclo[CCH2CCHCHCHCHCH]* → cyclo[CCCH2CCHCHCHCH]* + H*", "rev-vdW-DF2": [0.42, 1.26, 1.2, 3.3, 4.7], "r²SCAN+rVV10": [0.32, 1.27, 1.0, 3.1, 4.6], "optB88-vdW": [0.46, 1.28, 1.0, 3.1, 4.6], "RPBE": [0.84, 1.5, -1.4, 1.1, 2.9], "bonds_at_the_saddle": "C–H 1.70 Å", "log10_prefactor": 14.3}, {"step": "cyclo[CCCH2CCHCHCHCH]* → CH2CCHCHCHCHCC*", "rev-vdW-DF2": [-0.33, 0.55, 8.6, 9.6, 10.3], "r²SCAN+rVV10": [-0.47, 0.56, 8.5, 9.5, 10.3], "optB88-vdW": [-0.41, 0.45, 9.6, 10.5, 11.1], "RPBE": [-0.84, 0.04, 13.0, 13.1, 13.1], "bonds_at_the_saddle": "C–C 2.19 Å", "log10_prefactor": 14.4}, {"step": "CH3* → CH2* + H*", "times": "2", "rev-vdW-DF2": [0.87, 1.88, -6.5, -3.2, -0.9], "r²SCAN+rVV10": [0.83, 2.0, -7.8, -4.3, -1.8], "optB88-vdW": [0.9, 1.95, -7.2, -3.8, -1.4], "RPBE": [1.0, 2.07, -8.6, -4.9, -2.3], "bonds_at_the_saddle": "C–H 1.79 Å", "log10_prefactor": 13.3}, {"step": "CH2* → CH* + H*", "rev-vdW-DF2": [0.46, 1.82, -4.7, -1.5, 0.7], "r²SCAN+rVV10": [0.35, 1.89, -5.5, -2.2, 0.1], "optB88-vdW": [0.41, 1.85, -5.0, -1.8, 0.5], "RPBE": [0.46, 1.83, -4.8, -1.6, 0.6], "bonds_at_the_saddle": "C–H 1.88 Å", "log10_prefactor": 14.4}, {"step": "CH2* + CH* → CH2CH*", "rev-vdW-DF2": [-1.36, 0.74, 5.1, 6.4, 7.4], "r²SCAN+rVV10": [-1.3, 0.92, 3.2, 4.9, 6.1], "optB88-vdW": [-1.41, 0.77, 4.8, 6.2, 7.2], "RPBE": [-1.6, 0.79, 4.6, 6.1, 7.1], "bonds_at_the_saddle": "C–C 2.14 Å", "log10_prefactor": 13.0}, {"step": "CH2CH* → C2H2* + H*", "rev-vdW-DF2": [-0.04, 1.46, -2.0, 0.4, 2.1], "r²SCAN+rVV10": [-0.2, 1.48, -2.3, 0.2, 1.9], "optB88-vdW": [0.0, 1.58, -3.3, -0.7, 1.2], "RPBE": [0.0, 1.65, -4.1, -1.3, 0.7], "bonds_at_the_saddle": "C–H 1.39 Å", "log10_prefactor": 13.2}, {"step": "C2H2* → C2H2(g)", "rev-vdW-DF2": [2.28, 2.28, -6.7, -2.6, 0.3], "r²SCAN+rVV10": [2.59, 2.59, -10.0, -5.3, -2.1], "optB88-vdW": [2.25, 2.25, -6.4, -2.3, 0.5], "RPBE": [1.87, 1.87, -2.3, 1.0, 3.3], "log10_prefactor": 17.5}, {"step": "2 H* → H2*", "times": "5", "rev-vdW-DF2": [1.23, 1.66, -3.5, -0.6, 1.4], "r²SCAN+rVV10": [1.59, 1.9, -6.1, -2.7, -0.3], "optB88-vdW": [1.2, 1.7, -4.0, -1.0, 1.1], "RPBE": [1.2, 1.7, -3.9, -0.9, 1.2], "bonds_at_the_saddle": "H–H 0.98 Å", "log10_prefactor": 14.0}, {"step": "H2* → H2(g)", "times": "5", "rev-vdW-DF2": [0.05, 0.05, 11.8, 11.7, 11.6], "r²SCAN+rVV10": [0.05, 0.05, 11.8, 11.8, 11.7], "optB88-vdW": [0.07, 0.07, 11.6, 11.5, 11.5], "RPBE": [-0.01, 0.0, 12.4, 12.3, 12.1], "log10_prefactor": 12.2}, {"step": "Pt* → Pt(s)", "reaction_energy_eV": {"rev-vdW-DF2": -0.51, "r²SCAN+rVV10": -0.51, "optB88-vdW": -0.49, "RPBE": -0.42}}, {"step": "Pt(s) + Si* → PtSi(s)", "reaction_energy_eV": {"rev-vdW-DF2": -1.54, "r²SCAN+rVV10": -1.6, "optB88-vdW": -1.52, "RPBE": -1.53}}]}, {"dose": "Si3H8", "sum": "CH2CCHCHCHCHCC* + 1/3 Si3H8(g) → 4 C2H2(g) + 1/3 H2(g) + Si*", "steps": [{"step": "CH2CCHCHCHCHCC* → CH2CCHCH* + CHCHCC*", "rev-vdW-DF2": [-0.12, 2.01, -8.5, -4.9, -2.4], "r²SCAN+rVV10": [-0.32, 2.06, -9.0, -5.3, -2.7], "optB88-vdW": [-0.15, 2.09, -9.4, -5.6, -2.9], "RPBE": [-0.18, 2.44, -13.1, -8.7, -5.6], "bonds_at_the_saddle": "C–C 2.08 Å", "log10_prefactor": 12.8}, {"step": "Si3H8(g) → Si3H8*", "times": "1/3", "rev-vdW-DF2": [-0.48, 0.0, 4.9, 4.9, 4.8], "r²SCAN+rVV10": [-0.51, 0.0, 4.9, 4.9, 4.8], "optB88-vdW": [-0.59, 0.0, 4.9, 4.9, 4.8], "RPBE": [0.3, 0.3, -2.2, -1.4, -0.8]}, {"step": "Si3H8* → SiH3SiHSiH3* + H*", "times": "1/3", "rev-vdW-DF2": [-1.47, 0.15, 11.3, 11.4, 11.5], "r²SCAN+rVV10": [-1.77, 0.09, 12.0, 12.0, 12.0], "optB88-vdW": [-1.42, 0.21, 10.6, 10.9, 11.1], "RPBE": [-1.44, 0.19, 10.9, 11.1, 11.3], "bonds_at_the_saddle": "Si–H 1.73 Å", "log10_prefactor": 12.8}, {"step": "SiH3SiHSiH3* → SiH3SiH* + SiH3*", "times": "1/3", "rev-vdW-DF2": [-0.45, 0.68, 5.0, 6.2, 7.1], "r²SCAN+rVV10": [-0.47, 0.74, 4.3, 5.7, 6.6], "optB88-vdW": [-0.36, 0.77, 4.0, 5.4, 6.4], "RPBE": [-0.23, 0.98, 1.8, 3.6, 4.9], "bonds_at_the_saddle": "Si–Si 3.04 Å", "log10_prefactor": 12.2}, {"step": "CH2CCHCH* → CH2CCHC* + H*", "rev-vdW-DF2": [1.14, 2.3, -10.0, -5.9, -3.1], "r²SCAN+rVV10": [1.11, 2.42, -11.3, -7.0, -4.0], "optB88-vdW": [1.2, 2.39, -11.0, -6.8, -3.8], "RPBE": [1.23, 2.48, -11.9, -7.5, -4.4], "bonds_at_the_saddle": "C–H 1.74 Å", "log10_prefactor": 14.3}, {"step": "CH2CCHC* → CH2C* + CHC*", "rev-vdW-DF2": [0.94, 1.81, -3.8, -0.5, 1.8], "r²SCAN+rVV10": [0.91, 1.85, -4.3, -0.9, 1.4], "optB88-vdW": [0.8, 1.68, -2.4, 0.6, 2.7], "RPBE": [0.66, 1.68, -2.4, 0.6, 2.7], "bonds_at_the_saddle": "C–C 2.40 Å", "log10_prefactor": 15.3}, {"step": "CHCHCC* → CCHCC* + H*", "rev-vdW-DF2": [0.73, 1.8, -4.8, -1.7, 0.5], "r²SCAN+rVV10": [0.71, 1.91, -5.8, -2.6, -0.3], "optB88-vdW": [0.75, 1.89, -5.7, -2.5, -0.2], "RPBE": [0.99, 2.1, -7.9, -4.3, -1.7], "bonds_at_the_saddle": "C–H 1.48 Å", "log10_prefactor": 14.2}, {"step": "CCHCC* → CHC* + C2*", "rev-vdW-DF2": [1.48, 2.1, -8.1, -4.3, -1.6], "r²SCAN+rVV10": [1.42, 2.14, -8.6, -4.7, -2.0], "optB88-vdW": [1.41, 2.08, -7.9, -4.2, -1.5], "RPBE": [1.15, 2.03, -7.3, -3.7, -1.1], "bonds_at_the_saddle": "C–C 2.15 Å", "log10_prefactor": 14.2}, {"step": "SiH3SiH* → SiH3* + SiH*", "times": "1/3", "rev-vdW-DF2": [-0.47, 0.46, 8.1, 8.9, 9.4], "r²SCAN+rVV10": [-0.57, 0.38, 8.9, 9.6, 10.0], "optB88-vdW": [-0.45, 0.5, 7.7, 8.5, 9.1], "RPBE": [-0.52, 0.35, 9.2, 9.8, 10.2], "bonds_at_the_saddle": "Si–Si 2.65 Å", "log10_prefactor": 12.9}, {"step": "CH2C* → CHC* + H*", "rev-vdW-DF2": [-0.18, 0.81, 6.2, 7.4, 8.3], "r²SCAN+rVV10": [-0.32, 0.79, 6.5, 7.7, 8.5], "optB88-vdW": [-0.2, 0.86, 5.7, 7.1, 8.0], "RPBE": [-0.2, 0.88, 5.5, 6.9, 7.8], "bonds_at_the_saddle": "C–H 1.35 Å", "log10_prefactor": 14.6}, {"step": "SiH3* → SiH2* + H*", "times": "2/3", "rev-vdW-DF2": [-0.28, 0.72, 4.3, 5.6, 6.5], "r²SCAN+rVV10": [-0.41, 0.74, 4.1, 5.4, 6.3], "optB88-vdW": [-0.21, 0.81, 3.4, 4.8, 5.8], "RPBE": [-0.11, 0.95, 1.8, 3.5, 4.7], "bonds_at_the_saddle": "Si–H 1.77 Å", "log10_prefactor": 11.9}, {"step": "SiH2* → SiH* + H*", "times": "2/3", "rev-vdW-DF2": [-0.39, 0.61, 7.3, 8.3, 9.0], "r²SCAN+rVV10": [-0.42, 0.65, 6.9, 8.0, 8.7], "optB88-vdW": [-0.35, 0.68, 6.6, 7.7, 8.5], "RPBE": [-0.4, 0.62, 7.3, 8.3, 9.0], "bonds_at_the_saddle": "Si–H 1.89 Å", "log10_prefactor": 13.7}, {"step": "SiH* → Si* + H*", "rev-vdW-DF2": [-0.32, 0.44, 9.1, 9.8, 10.3], "r²SCAN+rVV10": [-0.53, 0.49, 8.6, 9.4, 9.9], "optB88-vdW": [-0.29, 0.46, 8.8, 9.6, 10.1], "RPBE": [-0.44, 0.46, 8.8, 9.6, 10.1], "bonds_at_the_saddle": "Si–H 1.93 Å", "log10_prefactor": 13.6}, {"step": "C2* + H* → CHC*", "rev-vdW-DF2": [-0.89, 1.09, 1.9, 3.9, 5.2], "r²SCAN+rVV10": [-0.77, 1.2, 0.7, 2.9, 4.4], "optB88-vdW": [-0.93, 1.13, 1.5, 3.5, 5.0], "RPBE": [-1.04, 1.15, 1.3, 3.3, 4.8], "bonds_at_the_saddle": "C–H 1.63 Å", "log10_prefactor": 13.4}, {"step": "CHC* + H* → C2H2*", "times": "4", "rev-vdW-DF2": [-0.66, 1.56, -2.9, -0.1, 1.8], "r²SCAN+rVV10": [-0.61, 1.77, -5.2, -2.0, 0.2], "optB88-vdW": [-0.59, 1.62, -3.5, -0.7, 1.3], "RPBE": [-0.55, 1.6, -3.3, -0.5, 1.5], "bonds_at_the_saddle": "C–H 1.37 Å", "log10_prefactor": 13.5}, {"step": "C2H2* → C2H2(g)", "times": "4", "values": "as above"}, {"step": "2 H* → H2*", "times": "1/3", "values": "as above"}, {"step": "H2* → H2(g)", "times": "1/3", "values": "as above"}]}]}, "competing_reactions": {"fastest_steps_of_each_reactant_and_ligand": {"Pt(CH3)2(cod)*": [{"step": "Pt(CH3)2(cod)* → Pt(CH3)(cod)* + CH3*, with no saddle by assumption", "values": "as above"}, {"step": "Pt(CH3)2(cod)* → Pt(CH3)(cod)* + CH3*", "note": "Its top is the highest of several saddles.", "rev-vdW-DF2": [-1.43, 0.39, 8.5, 9.2, 9.7], "r²SCAN+rVV10": [-1.63, 0.42, 8.1, 8.9, 9.5], "optB88-vdW": [-1.37, 0.44, 8.0, 8.8, 9.4], "RPBE": [-1.61, 0.42, 8.2, 8.9, 9.5], "bonds_at_the_saddle": "Pt–C 2.29 Å", "log10_prefactor": 12.7}, {"step": "Pt(CH3)2(cod)* → Pt(CH3)2* + cod*", "note": "Its top is the highest of several saddles.", "rev-vdW-DF2": [-0.9, 3.6, 5.5, 6.8], "r²SCAN+rVV10": [-1.0, 1.13, 2.4, 4.5, 6.0], "optB88-vdW": [-0.87, 1.02, 3.4, 5.4, 6.7], "RPBE": [-1.72, 7.3, 8.5, 9.4], "bonds_at_the_saddle": "Pt–C 2.30 Å", "log10_prefactor": 14.4}, {"step": "Pt(CH3)2(cod)* → Pt(CH3)2(cod)(g)", "rev-vdW-DF2": [2.03, 2.03, -2.5, 1.2, 3.7], "r²SCAN+rVV10": [2.5, 2.5, -7.5, -3.0, 0.2], "optB88-vdW": [2.13, 2.13, -3.6, 0.3, 2.9], "RPBE": [0.22, 0.22, 13.0, 13.1, 13.1], "log10_prefactor": 19.0}], "Si3H8*": [{"step": "Si3H8* → Si3H8(g)", "rev-vdW-DF2": [0.48, 0.48, 11.8, 12.5, 13.0], "r²SCAN+rVV10": [0.51, 0.51, 11.5, 12.3, 12.8], "optB88-vdW": [0.59, 0.59, 10.7, 11.6, 12.2], "RPBE": [-0.3, 0.0, 13.0, 13.1, 13.1], "log10_prefactor": 16.8}, {"step": "Si3H8* → SiH3SiHSiH3* + H*", "values": "as above"}, {"step": "Si3H8* → SiH3SiH2SiH2* + H*", "rev-vdW-DF2": [-1.37, 0.29, 9.2, 9.6, 9.9], "r²SCAN+rVV10": [-1.68, 0.18, 10.3, 10.5, 10.7], "optB88-vdW": [-1.32, 0.37, 8.2, 8.9, 9.3], "RPBE": [-1.36, 0.42, 7.7, 8.4, 8.9], "bonds_at_the_saddle": "Si–H 1.73 Å", "log10_prefactor": 12.1}], "CH3*": [{"step": "CH3* → CH2* + H*", "values": "as above"}, {"step": "CH3* → CH3(g)", "rev-vdW-DF2": [3.03, 3.03, -14.7, -9.3, -5.6], "r²SCAN+rVV10": [3.08, 3.08, -15.2, -9.8, -6.0], "optB88-vdW": [2.99, 2.99, -14.3, -9.0, -5.3], "RPBE": [2.65, 2.65, -10.7, -6.0, -2.8], "log10_prefactor": 17.3}], "cod*": [{"step": "cod* → cyclo[CH2CH2CHCHCH2CHCHCH]* + H*", "rev-vdW-DF2": [-0.43, 1.09, 2.1, 3.9, 5.1], "r²SCAN+rVV10": [-0.61, 1.1, 2.0, 3.8, 5.1], "optB88-vdW": [-0.38, 1.22, 0.8, 2.8, 4.2], "RPBE": [0.26, 1.78, -5.1, -2.1, 0.0], "bonds_at_the_saddle": "C–H 1.44 Å", "log10_prefactor": 13.5}, {"step": "cod* → cod(g)", "rev-vdW-DF2": [1.95, 1.95, -1.8, 1.7, 4.1], "r²SCAN+rVV10": [2.31, 2.31, -5.6, -1.4, 1.4], "optB88-vdW": [1.98, 1.98, -2.1, 1.5, 3.9], "RPBE": [1.0, 1.0, 8.3, 10.0, 11.2], "log10_prefactor": 18.8}]}, "the_precursor_alone": {"about": "One dose and purge of the precursor on the clean face at 400 °C, in rev-vdW-DF2's simulation.", "gases_given_off_less_taken_up_per_nm2": {"H2(g)": 9.1, "CH3(g)": 4.0, "Pt(CH3)2(cod)(g)": -2.8, "C2H4(g)": 0.79, "CH4(g)": 0.012}, "left_on_each_nm2": {"CH2CCHCHCHCHCC*": 2.8}, "one_of_its_routes": "PtSi(s) + Pt(CH3)2(cod)(g) → Pt2Si(s) + CH2CCHCHCHCHCC* + 3 H2(g) + 2 CH3(g)", "steps": [{"step": "Pt(CH3)2(cod)(g) → Pt(CH3)2(cod)*", "values": "as above"}, {"step": "Pt(CH3)2(cod)* → Pt(CH3)(cod)* + CH3*, with no saddle by assumption", "values": "as above"}, {"step": "Pt(CH3)(cod)* → Pt(cod)* + CH3*", "values": "as above"}, {"step": "Pt(cod)* → Pt(cyclo[CH2CH2CHCHCH2CHCHCH])* + H*", "values": "as above"}, {"step": "Pt(cyclo[CH2CH2CHCHCH2CHCHCH])* → Pt* + cyclo[CH2CH2CHCHCH2CHCHCH]*", "values": "as above"}, {"step": "cyclo[CH2CH2CHCHCH2CHCHCH]* → cyclo[CH2CHCHCHCH2CHCHCH]* + H*", "values": "as above"}, {"step": "cyclo[CH2CHCHCHCH2CHCHCH]* → cyclo[CH2CHCHCHCHCHCHCH]* + H*", "values": "as above"}, {"step": "cyclo[CH2CHCHCHCHCHCHCH]* → cyclo[CCH2CHCHCHCHCHCH]* + H*", "values": "as above"}, {"step": "cyclo[CCH2CHCHCHCHCHCH]* → cyclo[CCH2CCHCHCHCHCH]* + H*", "values": "as above"}, {"step": "cyclo[CCH2CCHCHCHCHCH]* → cyclo[CCCH2CCHCHCHCH]* + H*", "values": "as above"}, {"step": "cyclo[CCCH2CCHCHCHCH]* → CH2CCHCHCHCHCC*", "values": "as above"}, {"step": "CH3* → CH3(g)", "times": "2", "values": "as above"}, {"step": "2 H* → H2*", "times": "3", "values": "as above"}, {"step": "H2* → H2(g)", "times": "3", "values": "as above"}, {"step": "Pt* → Pt(s)", "values": "as above"}, {"step": "2 PtSi(s) → Pt2Si(s) + Si*", "reaction_energy_eV": {"rev-vdW-DF2": 0.81, "r²SCAN+rVV10": 0.72, "optB88-vdW": 0.77, "RPBE": 0.7}}, {"step": "Pt(s) + Si* → PtSi(s)", "values": "as above"}]}, "by_thermodynamics": {"about": "Each reactant's most favourable overall reaction by itself or with the film, whatever its rate, among the calculated solids and this network's gases, by rev-vdW-DF2's free energy at 300 °C.", "Pt(CH3)2(cod)": {"reaction": "PtSi(s) + Pt(CH3)2(cod)(g) → Pt2Si(s) + 11/2 C(s) + 9/2 CH4(g)", "electronic energy, and free energy at 200, 300 and 400 °C with each gas at 1 bar, in eV": {"rev-vdW-DF2": [-5.23, -7.67, -8.12, -8.56], "r²SCAN+rVV10": [-5.54, -7.97, -8.42, -8.86], "optB88-vdW": [-5.32, -7.75, -8.21, -8.64], "RPBE": [-5.04, -7.47, -7.92, -8.36]}, "agreement": "The functionals agree on the sign at 300 °C, where they differ by up to 0.50 eV, or 6% of its mean size."}, "Si3H8": {"reaction": "Si3H8(g) → 3 Si(s) + 4 H2(g)", "electronic energy, and free energy at 200, 300 and 400 °C with each gas at 1 bar, in eV": {"rev-vdW-DF2": [-0.87, -2.29, -2.55, -2.82], "r²SCAN+rVV10": [-0.72, -2.15, -2.41, -2.68], "optB88-vdW": [-0.78, -2.2, -2.47, -2.74], "RPBE": [-0.21, -1.63, -1.89, -2.16]}, "agreement": "The functionals agree on the sign at 300 °C, where they differ by up to 0.66 eV, or 28% of its mean size."}}, "decomposition_in_the_gas": {"method": "Single points in Gaussian bases in our DFT code, on PBE0-D3(BJ) structures, for the single steps that a search with the learned potential OrbMol-v2 found likeliest. Saddles have transition-state theory's rates, and bonds that break without one a ceiling, from rejoining at every collision. The rates are for 10 Pa of the vapour in 100 Pa of N2, and are forward ones alone, so less is lost where the products rejoin. Surfaces, chains and routes of several steps aren't counted, and can be far faster. Against 5 measured rates of silanes' and aluminium alkyls' eliminations at high pressure, the rates were off by a mean factor of 18.1 in ωB97M-V, 19.8 in PBE0-D3(BJ) and 86.0 in r²SCAN-D4. As free-energy barriers, in ωB97M-V, 8 differences between them of over 0.2 eV (0.68 on average) were 29% off, and 100% had the right sign. So ωB97M-V missed our pass mark (tenfold, with differences under 50% off and 85% right in sign). No transition metal's rate was checked, nor the slowing at low pressure. These rates aren't in the simulation.", "Pt(CH3)2(cod)": {"fastest_at_400_°C": "Pt(CH3)2(cod) → Pt(CH3)2 + cod", "doubts": ["The total lacks Pt(CH3)2(cod) → Pt(cod) + C2H6, which has no rate but may be faster.", "A cyclic diene can pass its hydrogens to the metal and on to another ligand, or lose them as H2, in several steps, which the total lacks."], "log10 of a ceiling on the calculated channels' forward rate per second at 200, 300 and 400 °C": {"ωB97M-V": [-5.3, -0.9, 2.2], "PBE0-D3(BJ)": [-5.6, -1.1, 2.0], "r²SCAN-D4": [-6.0, -1.4, 1.7], "ωB97M(2)": [-8.2, -3.2, 0.2], "CCSD(T)": [-5.4, -0.9, 2.2]}}, "Si3H8": {"fastest_at_400_°C": "Si3H8 → SiH3SiH + SiH4", "log10 of a ceiling on the calculated channels' forward rate per second at 200, 300 and 400 °C": {"ωB97M-V": [-6.4, -2.3, 0.6], "PBE0-D3(BJ)": [-8.8, -4.2, -1.2], "r²SCAN-D4": [-8.9, -4.2, -1.1], "ωB97M(2)": [-6.9, -2.7, 0.2], "CCSD(T)": [-7.0, -2.7, 0.2]}}}}, "simulated_growth": {"about": "Simulated every 25 °C. Growth is the metal's atoms a nm² in the last cycle, and counts from 0.15. It's unlimited, as in chemical vapour deposition, if it's over 30 or if a dose of the precursor by itself still deposits over a quarter as much after 200 to 1,900 s of it, on the shared steps, which lack any traps or routes that this cycle's add. That deposit may then still be changing, by tenfold or more. What one reactant deposits otherwise is named at about that share, and etching is a net loss of the metal. Such rates assume an endless supply of gas. Self-limited growth needn't be saturated, since the cycle may clear the residues that stop a reactant by itself. A window is where growth is self-limited, the metal's share of the deposit is within 9 at.% of the film's, the precursor doesn't go on depositing with its residues, and no foreign solid is named. One is named only if it's favoured at the end of every dose (in unlimited growth, of the precursor's), among the elements and the incomplete set of compounds, nearly all binary, that were calculated. The face also has to hold over one atom a nm² of each of its foreign elements, even if only in whole ligands, so a solid may be favoured within a window too. Of several, the one that gains most for each of its atoms is named, though another may be more stable. Where the cycles swing, and no solid passes that test in all of them, one that passes it in over half of them is named. All four functionals put every checked deposition from a halide, a carbonyl or RuO4 too far uphill, by about half of its enthalpy's mean size, so a lack of growth, or etching, may be false even where they agree.", "doubt": "Any metal from the precursor by itself grows at this compound face's rates, though it would soon cover the face, so such growth may be false. The precursor's carbon has no sink in the model's main runs, so any that stays shuts the face, and limits the growth by assumption. A lack of deposition by the precursor alone, or a window's upper end, is therefore no sign that it's stable. In the other limit, if its carbon can also become graphite with no barrier, which may be too easy, the precursor alone first goes on depositing at 550 °C in rev-vdW-DF2. Only bare C atoms and chains become graphite, so any other fragments can jam the face, and delay that by over 100 K. Near or below the simulated amounts of Si*, DFT's layers rebuild the face or react, so their saturation is unsure, and a real face may go on reacting.", "rev-vdW-DF2": {"outcomes": {"50 to 200 °C": "no growth of PtSi", "225 to 600 °C": "no growth of PtSi, with solid C favoured", "625 to 650 °C": "self-limited growth, with solid C favoured"}, "°C": [100, 150, 200, 250, 300, 350, 400], "Pt in a cycle": [0, 0, 0, 0, 0, 0, 0], "Si in a cycle": [0, 0, 0, 0, 0, 0, 0], "Pt from the precursor alone, with no sink for its carbon": [0.0066, 0, 0, 0.012, 0, 0, 0], "Pt from the precursor alone, if its residues can form solids, and its carbon graphite, with no barrier": [0.0066, 0, 0, 0.012, 0, 0, 0], "still_changing_in_the_last_cycle": "250 °C", "where_the_layer_swings_from_cycle_to_cycle_so_that_the_last_ones'_mean_is_given": "650 °C", "C left in broken ligands by its first dose": [8.1, 10, 11, 11, 11, 17, 22], "at_400_°C_where_the_cycles_give_no_growth": {"left_on_each_nm2": {"Si*": 16, "CH2CCHCHCHCHCC*": 2.7, "CH2CCHCH*": 0.13, "CHCHCC*": 0.12}, "most_limiting_step": "None was found within a few cycles, but making CH2CCHC* → CH2C* + CHC* ten times faster both ways helps later. Over the last 20 of 200 more cycles the mean growth is 4.6e-06 with that haste, and 2.6e-06 without. No other step was followed so long."}}, "r²SCAN+rVV10": {"outcomes": {"50 to 250 °C": "no growth of PtSi", "275 to 650 °C": "no growth of PtSi, with solid C favoured"}, "°C": [100, 150, 200, 250, 300, 350, 400], "Pt in a cycle": [0, 0, 0.006, 0, 0, 0, 0], "Si in a cycle": [0, 0, 0.006, 0, 0, 0, 0], "Pt from the precursor alone, with no sink for its carbon": [0, 0, 0.006, 0, 0, 0, 0], "Pt from the precursor alone, if its residues can form solids, and its carbon graphite, with no barrier": [0, 0, 0.006, 0, 0, 0, 0], "C left in broken ligands by its first dose": [0.85, 9.7, 11, 11, 17, 23, 23], "at_400_°C_where_the_cycles_give_no_growth": {"left_on_each_nm2": {"Si*": 16, "CH2CCHCHCHCHCC*": 2.9}, "most_limiting_step": "The face is still slowly filling with C, of which the doses remove less than they bring."}}, "optB88-vdW": {"outcomes": {"50 to 200 °C": "no growth of PtSi", "225 to 575 °C": "no growth of PtSi, with solid C favoured", "600 to 625 °C": "self-limited growth, with solid C favoured", "650 °C": "unlimited growth, with solid C favoured"}, "°C": [100, 150, 200, 250, 300, 350, 400], "Pt in a cycle": [0, 0, 0, 0, 0, 0, 0], "Si in a cycle": [0, 0, 0, 0, 0, 0, 0], "Pt from the precursor alone, with no sink for its carbon": [0.012, 0, 0, 0.014, 0, 0, 0], "Pt from the precursor alone, if its residues can form solids, and its carbon graphite, with no barrier": [0.012, 0, 0, 0.014, 0, 0, 0], "still_changing_in_the_last_cycle": "250 °C", "where_the_layer_swings_from_cycle_to_cycle_so_that_the_last_ones'_mean_is_given": "600 °C", "C left in broken ligands by its first dose": [8.6, 10, 11, 11, 12, 19, 23], "at_400_°C_where_the_cycles_give_no_growth": {"left_on_each_nm2": {"Si*": 16, "CH2CCHCHCHCHCC*": 2.9}, "most_limiting_step": "The face is still slowly filling with C, of which the doses remove less than they bring."}}, "RPBE": {"outcomes": {"50 to 200 °C": "no growth of PtSi", "225 to 550 °C": "no growth of PtSi, with solid C favoured", "575 °C": "self-limited growth, with solid C favoured", "600 to 650 °C": "unlimited growth, with solid C favoured"}, "°C": [100, 150, 200, 250, 300, 350, 400], "Pt in a cycle": [0, 0, 0, 0, 0.0058, 0, 0], "Si in a cycle": [0, 0, 0, 0, 0.0058, 0, 0], "Pt from the precursor alone, with no sink for its carbon": [0, 0, 0.0071, 0, 0.008, 0, 0], "Pt from the precursor alone, if its residues can form solids, and its carbon graphite, with no barrier": [0, 0, 0.0071, 0, 0.008, 0, 0], "still_changing_in_the_last_cycle": "200 and 300 °C", "C left in broken ligands by its first dose": [0, 0, 0.035, 0.86, 4.3, 4.2, 4.2], "at_400_°C_where_the_cycles_give_no_growth": {"left_on_each_nm2": {"Si*": 10, "CH2CCHCHCHCHCC*": 2.5}, "most_limiting_step": "Pt(CH3)2(cod)* → Pt(CH3)2* + cod*, in the dose and purge of Pt(CH3)2(cod). Its barrier on the bare face is 0.67 eV. Made ten times faster both ways, it raises the growth a few cycles later from 4.2e-05 to 0.00039, the most of 21 tried that pile up no residue. Over the last 20 of 200 more cycles the mean growth is 0.00039 with that haste, and 4e-05 without."}}, "rev-vdW-DF2, if every adsorbate crowds every other": {"50 to 325 °C": "no growth of PtSi", "350 to 600 °C": "no growth of PtSi, with solid C favoured", "625 °C": "self-limited growth, off the film's composition, with solid C favoured", "650 °C": "self-limited growth, with solid C favoured"}}, "one_simulated_cycle": {"about": "Cycle 100 of rev-vdW-DF2's simulation at 625 °C, on each nm². Only the largest amounts are given.", "doses": [{"dose": "Pt(CH3)2(cod)", "gases_given_off_less_taken_up": {"H2(g)": 1.3, "Pt(CH3)2(cod)(g)": -0.48, "CH3(g)": 0.48, "C2H2(g)": 0.25, "C2H4(g)": 0.23}, "left_after_its_purge": {"Si*": 15, "CHCHCC*": 2.6, "CCHCC*": 1.7, "CH2CCHCHCHCHCC*": 0.15}, "change_in_solids": {"PtSi(s)": 0.44}}, {"dose": "Si3H8", "gases_given_off_less_taken_up": {"C2H2(g)": 1.7, "H2(g)": 0.59, "Si3H8(g)": -0.16}, "left_after_its_purge": {"Si*": 16, "CCHCC*": 3.0, "CHCHCC*": 0.79}, "change_in_solids": {"PtSi(s)": 0.04}}]}, "simulated_window_up_to_400_°C": {"rev-vdW-DF2": "none", "r²SCAN+rVV10": "none", "optB88-vdW": "none", "RPBE": "none", "agreement": "No functional has one.", "rev-vdW-DF2, if every adsorbate crowds every other": "none"}}